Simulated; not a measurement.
{"property": "binding of a point defect to a dislocation", "host": "GaAs", "host_structure": "zinc-blende", "dislocation": "Frank partial of vacancy type", "burgers_vector": "1/3⟨111⟩, 3.27 Å long", "line": "⟨110⟩", "fault_plane": "{111}", "core": "Ga core", "form": "a bonding that the learned potential proposed, split or spread over 8 Å", "defect": "interstitial O", "series": ["Interstitials at the Frank partial of vacancy type (Ga core) in GaAs, by defect", "Interstitial O at the dislocations of GaAs, by dislocation"], "definition": "The defect's energy in the perfect crystal less that at its best place found at the core, each over the same cell without it, so that a positive value means attraction. The defect is defined by the atoms added and removed, and may take any shape. The main value has the Fermi level at the middle of each method's own gap, and on each side the charge that HSE06 makes stable there, among those found. The cores' own bands keep their filling.", "cell": "A periodic cell of 616 atoms, 16.0 Å long along the line, has two straight dislocations of opposite sign, joined by a ribbon of intrinsic stacking fault. Each lies 18 Å from the nearest other, and the cell was strained to cancel its mean stress, except along the line. The two cores are chemically unlike, and can carry opposite charges, which shifts each one's electrostatic potential. One dislocation takes the defect.", "method": "Plane-wave PAW DFT in our DFT code, at 0 K, with no vibrations or spin–orbit coupling. Every run has a cutoff of 330 eV (the middle of its fade, and below the program's default for many elements), with our DFT code's larger frozen core for As, and Gaussian smearing of 0.01 eV. r²SCAN relaxed the structures, at its own lattice. The values in HSE06 and a dielectric-dependent r²SCAN hybrid (8.6% exact exchange, which is 1/ε∞ in r²SCAN) are single points on those. Each supercell's energy follows our DFT code's search for lower electronic states, magnetic ones included. The reference is a perfect supercell of 576 atoms with the same length along the line. Forces are under 0.02 eV/Å, at the k-point (¼, ¼, ¼). Charged cells have Kumagai and Oba's correction, with r²SCAN's static permittivity (a mean of 13.7), and the two cells are aligned by the potential at the atoms farthest from the cores. A charge counts only where our own test finds its carriers bound to the defect, and not spread through the cell or along a core. A carrier that only a hybrid's own relaxation would trap is missed.", "search": "At the core the learned potential PET-MAD made 96 relaxations, from unlike hollows and other places and from random leaps. At each charge of the main search another learned potential relaxed 76 starts. In 88 more in all, the interstitial had changed places with a near atom. DFT relaxed 18 structures: the lowest of those, and at other charges its own lowest and some with a bond opened. The perfect crystal was searched likewise, with 6 in DFT.", "known_errors": "This kind of calculation missed its small check against measurements. In Si, r²SCAN binds neutral O 44% and neutral B 90% more strongly than measured, and neutral Au 53% more weakly, though measurements average over sites. A weaker check of sites, mostly against images of nitride alloys, passed with 9 of 10: in eight cases in GaN, AlN and diamond (four from one experiment) r²SCAN puts the solute on the observed side of the core, as its size alone would, and in GaN it picks the dislocation that gathers more Al, but not the one that gathers more Mg. Binding energies in other hosts, and the charge levels, are unchecked. In 15 repeats, a cell with 1.8 times the atoms changed r²SCAN's binding by 0.025 eV (3%) on average, and by up to 0.08 eV (20%) for a charged dopant in GaAs. In 5, a longer line changed it by 0.016 eV (1%) on average. In 29 random cases, two searches from different seeds, one twice as wide and neither with exchanges of atoms, gave main values within 0.05 eV in 25. For a vacancy and an interstitial in SiC they differed by 0.6 and 0.7 eV (19 and 66%). In 6 cases the energy at some charge differed by over 0.1 eV, so the other charges and the levels are less sure. On 67 bindings in 14 semiconductors, r²SCAN in VASP differed by 0.024 eV (2%) on average, and at most by 0.18 eV (43%), for Cu in InP. That leaves out five in which VASP ended in another spin state, and those in which it gave no value. In 58 tests of r²SCAN, PBEsol and RPBE on small cells, these settings gave forces within 0.5% of those at 600 eV with the default cores.", "charge": {"at_the_core": 0, "in_the_perfect_crystal": 0}, "binding_energy_eV": {"r²SCAN": 1.44, "HSE06": 1.4, "dielectric-dependent r²SCAN hybrid": 1.5}, "agreement": "All find attraction. They span 0.10 eV, or 7% of their mean size.", "by_charge": {"+2": {"r²SCAN at the core": "leaves holes in a band", "r²SCAN in the perfect crystal": "leaves holes in a band"}, "+1": {"r²SCAN at the core": "leaves holes in a band", "r²SCAN in the perfect crystal": "not calculated"}, "0": {"r²SCAN at the core": "3 Ga at 1.83–2.04 Å, 0.0 μB", "r²SCAN in the perfect crystal": "1 As + 1 Ga at 1.75–1.81 Å, 0.0 μB", "binding_eV": {"r²SCAN": 1.44, "HSE06": 1.4}}, "−1": {"r²SCAN at the core": "3 Ga at 1.84–1.98 Å, 1.0 μB, and metastable, as freeing carriers to a band gains 0.08 eV", "r²SCAN in the perfect crystal": "not calculated"}, "−2": {"r²SCAN at the core": "3 Ga at 1.84–1.99 Å, 0.0 μB", "r²SCAN in the perfect crystal": "4 Ga at 2.05–2.06 Å, 0.0 μB", "binding_eV": {"r²SCAN": 2.03, "HSE06": 2.05}}}, "charge_levels": {"about": "Transitions between the charges that count, in eV above the perfect crystal's valence edge, so with no shallow, hydrogen-like ones. HSE06 has only the charges that r²SCAN makes stable, or nearly so, in or near its gap, at the core or in the crystal. The core's are given only within the window in which the clean core stays neutral, as judged by the clean array's bands and by opening a bond to trap two carriers.", "r²SCAN": {"crystal's_gap": 0.96, "in_the_perfect_crystal": "none found", "window": [0.09, 0.85], "at_the_core": {"0/−2": 0.67}, "binding_eV_with_the_Fermi_level_at_the_window's_ends": [1.44, 1.8]}, "HSE06": {"crystal's_gap": 1.36, "in_the_perfect_crystal": {"0/−2": 1.26}, "window": [0.1, 1.22], "at_the_core": {"0/−2": 0.93}, "binding_eV_with_the_Fermi_level_at_the_window's_ends": [1.4, 1.98]}}, "by_place": {"about": "r²SCAN's binding at each unlike place that it relaxed, with the charge 0 there and in the perfect crystal. It leaves out 2 where the defect didn't hold that charge or the other dislocation changed, which may be lower.", "columns": ["x from the core's middle (Å)", "y", "the clean site's volume (% over the crystal's)", "nearest atoms", "binding (eV)"], "rows": [[1.4, -0.9, 3.1, "3 Ga at 1.83–2.04 Å", 1.44], [0.1, 0.0, 2.3, "1 As + 2 Ga at 1.85–1.99 Å", 1.3], [0.2, 0.0, 2.9, "1 As + 2 Ga at 1.85–1.99 Å", 1.25], [4.6, -0.1, 9.2, "1 As + 1 Ga at 1.77–1.84 Å", 1.19], [-0.9, 0.0, -1.4, "1 As + 2 Ga at 1.82–1.97 Å", 1.04]]}, "structures_in_r²SCAN": {"about": "Of the main states. Atoms are given in Å from the guest, with z along the line, and at the core y normal to {111}. The crystal's nearest neighbours are 2.45 Å apart. An interstitial's clean site is the six nearest atoms of the clean cell. A Löwdin charge depends on its basis, and suits only a comparison of the two places.", "clean_core": {"period_ang": 8.02, "in_8.02_ang_of_line": {"rings_of_3_4_5_or_7_atoms": {"4": 2, "5": 7, "7": 6}, "atoms_without_their_four_usual_neighbours": {"As bonded to 5 Ga": 2, "Ga bonded to 3 As and 1 Ga": 6}}, "shortest_and_longest_bonds_ang": {"Ga–As": [2.38, 2.72], "Ga–Ga": [2.4, 2.47]}, "least_and_greatest_bond_angle_deg": [75, 157]}, "at_the_core": {"ang_from_the_core's_middle": 1.7, "side": "away from the extra half-plane (stretched)", "clean_site's_Voronoi_volume_percent_over_the_crystal's": 3.1, "electron's_potential_energy_at_the_clean_site_over_the_far_atoms'_eV": 0.06, "nearest_atoms": "3 Ga at 1.83–2.04 Å", "host_atoms_that_moved_over_0.3_bonds": 1, "Lowdin_charge_e": -0.7, "moment_added_to_the_cell_muB": 0.0, "atoms": ["O 0.00 0.00 0.00", "Ga -0.67 1.02 -1.36", "Ga 0.49 -1.75 -0.54", "Ga -0.41 0.41 1.95", "As -2.79 0.30 1.34", "As 1.91 -2.22 1.32", "As 0.41 3.07 -1.01", "As -1.68 -2.86 -0.70", "Ga 0.38 -1.54 3.13", "As 1.64 -1.89 -2.72", "As -2.57 0.30 -2.72", "Ga -2.88 -2.12 1.29", "Ga 1.78 3.24 1.07", "As 0.34 2.62 2.93", "Ga -3.90 1.03 -0.73", "Ga 3.93 -0.69 1.19"]}, "in_the_perfect_crystal": {"nearest_atoms": "1 As + 1 Ga at 1.75–1.81 Å", "host_atoms_that_moved_over_0.3_bonds": 0, "Lowdin_charge_e": -0.73, "moment_added_to_the_cell_muB": 0.0, "relaxation_volume_from_the_cell's_pressure_ang3": 13.2, "atoms": ["O 0.00 0.00 0.00", "As 1.16 -0.89 -0.96", "Ga -0.40 0.22 1.75", "Ga -0.15 0.04 -2.79", "As -0.24 2.64 1.59", "As -2.62 -0.75 1.58", "Ga 3.38 0.07 -0.59", "Ga 0.99 -3.29 -0.58", "As -0.18 2.48 -2.53", "Ga -1.33 3.30 -0.50", "As -2.46 -0.75 -2.53", "Ga -3.62 0.07 -0.51", "As 0.98 -0.76 3.47", "As 3.26 2.51 -0.53", "Ga 2.11 3.34 1.49", "As -1.35 -4.01 -0.53", "Ga -2.51 -3.20 1.49"]}}, "run_times": ["r²SCAN relaxation of the host alone in the dipole's cell, with a search for lower electronic states, in our DFT code (616 atoms): 56 s on one H200.", "a search of a defect's sites and shapes, with the learned potential PET-MAD, 2 runs (576 to 616 atoms): 313 to 435 s each on 16 vCPUs (AMD EPYC).", "r²SCAN relaxation of the defect in the dipole's cell, with a search for lower electronic states, in our DFT code, 18 runs (617 atoms): 56 to 147 s each on one H100.", "relaxations with a learned potential, and not DFT, 12 runs (577 to 617 atoms): 6 to 33 s each on one shared H100.", "r²SCAN relaxation of the host after the guest has left, in the dipole's cell, with a search for lower electronic states, in our DFT code, 6 runs (616 atoms): 59 to 83 s each on one H100.", "HSE06 single point of the defect in the dipole's cell, with a search for lower electronic states, in our DFT code, 2 runs (617 atoms): 134 to 137 s each on one H100.", "HSE06 single point of the host alone in the dipole's cell, with a search for lower electronic states, in our DFT code (616 atoms): 108 s on one H200.", "r²SCAN relaxation of carriers that the clean core traps, in the dipole's cell, with a search for lower electronic states, in our DFT code, 2 runs (616 atoms): 59 to 102 s each on one H200.", "HSE06 single point of carriers that the clean core traps, in the dipole's cell, with a search for lower electronic states, in our DFT code (616 atoms): 102 s on one H200.", "dielectric-dependent r²SCAN hybrid single point of the defect in the dipole's cell, with a search for lower electronic states, in our DFT code (617 atoms): 163 s on one H100.", "dielectric-dependent r²SCAN hybrid single point of the host alone in the dipole's cell, with a search for lower electronic states, in our DFT code (616 atoms): 134 s on one H200.", "r²SCAN relaxation of the host alone in the perfect supercell, with a search for lower electronic states, in our DFT code (576 atoms): 41 s on one H100.", "r²SCAN relaxation of the defect in the perfect supercell, with a search for lower electronic states, in our DFT code, 6 runs (577 atoms): 47 to 52 s each on one H100.", "HSE06 single point of the defect in the perfect supercell, with a search for lower electronic states, in our DFT code, 2 runs (577 atoms): 106 to 123 s each on one H100.", "HSE06 single point of the host alone in the perfect supercell, with a search for lower electronic states, in our DFT code (576 atoms): 87 s on one H200.", "dielectric-dependent r²SCAN hybrid single point of the defect in the perfect supercell, with a search for lower electronic states, in our DFT code (577 atoms): 141 s on one H100.", "dielectric-dependent r²SCAN hybrid single point of the host alone in the perfect supercell, with a search for lower electronic states, in our DFT code (576 atoms): 114 s on one H200."]}